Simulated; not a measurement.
{"formula": "BaLa2Ta2N6", "space_group": "I4/mmm", "property": "surface energy and work function", "of": {"face": "(1 0 3)", "termination": "N, with La at 0.90 Å and N at 1.77 Å beneath it as cut"}, "method": {"name": "r²SCAN on a slab", "program": "dft", "known_error": "In our r²SCAN tests, work functions were 0.2 eV too low on average and up to 0.7 (37 faces of 16 crystals), and five elements' mean surface energies within 21% of measurement; compounds' are untested."}, "notes": ["Those differ slightly, which adds to the error of any difference between the runs, and can by itself fail a check.", "The surface stress is rough: in our test on one face of a metal, it went from 0.8 to 1.9 N/m with the mesh and the thickness.", "The cut isn't flat, but goes round some atoms.", "The slab is bare and stoichiometric. A learned potential (PET-OMat) chose its cut and starting positions, from which r²SCAN relaxed it. A reconstruction may have been missed, and no other thickness was tried.", "The values leave out spin–orbit coupling."], "caution": "Some of these results are doubtful; see the notes after them.", "structure": {"cell": {"a": 4.103, "c": 21.107}, "sites": [["Ba", "2a", 0, 0, 0], ["La", "4e", 0, 0, 0.1812], ["Ta", "4e", 0, 0, 0.3895], ["N", "4e", 0, 0, 0.2997], ["N", "8g", 0, 0.5, 0.0963]], "relaxed_in": "r²SCAN", "starting_structure": "a calculated one, made by putting other elements into a structure from the Materials Project or the Crystallography Open Database and relaxing it with the learned potential PET-OMat", "slab": {"atoms": 33, "thickness_A": 10.6, "surface_cell": {"a": 4.1, "b": 12.39, "gamma": 99.5}}}, "values": {"surface_energy_J_per_m2": 1.04, "work_function_eV": null, "tensile_surface_stress_averaged_over_directions_N_per_m": 0.4, "outer_atoms_move_out_from_slab_middle_A": {"N": -0.5}}, "ground_state": {"method": "r²SCAN", "program": "dft", "energy_above_hull_meV_per_atom": 25, "magnetic_order": "none"}, "notes_on_the_results": {"notes": ["The crystal has next to no gap, but the slab has one of 1.02 eV, and its Fermi level is taken at the middle of that. So its levels are unreliable, and aren't given as values.", "The cut breaks 12.0 Ba–N (2.89 Å), 12.0 La–N (2.72 to 2.93 Å) and 4.0 Ta–N (2.07 Å) bonds per nm², for the two new faces together.", "The remaining notes are on the crystal's structure and ground state.", "The ground state's bands, in r²SCAN, touch or overlap only slightly, and that functional can close a real gap."]}, "run_times": {"this_property": ["The learned potential PET-OMat, first guess at the structure, which DFT may not use (11 atoms): 15 s on 4 vCPUs (AMD EPYC).", "The learned potential PET-OMat, screening and relaxations of candidate slabs, 3 runs (at most 112 atoms): from 70 s (1 face) to 5.5 min (12 faces) on 16 vCPUs, summing to 8.4 min.", "r²SCAN relaxation in a fixed cell, 2 runs (cell with vacuum): 65 s (22 atoms, 49 k-points, 6 steps) and 98 s (33 atoms, 27 k-points, 7 steps) on 4 vCPUs.", "r²SCAN single point (22 atoms, 100 k-points, cell with vacuum): 3.0 min on 4 vCPUs (Intel Xeon 6975P-C).", "r²SCAN single point (22 atoms, 700 k-points): 4 s on one H100 GPU.", "r²SCAN single point, 3 runs: from 2.1 min (11 atoms, 1,190 k-points) to 3.6 min (11 atoms, 1,330 k-points) on 4 vCPUs, summing to 8.0 min.", "r²SCAN single point with band energies (22 atoms, 100 k-points, bands at 28 k-points, cell with vacuum): 41 s on 16 vCPUs (AMD EPYC).", "r²SCAN relaxation in a fixed cell, 2 runs (cell with vacuum, 6 steps): 51 s (33 atoms, 36 k-points) and 68 s (66 atoms, 20 k-points) on 16 vCPUs (AMD EPYC).", "r²SCAN single point, 3 runs: from 38 s (33 atoms, 70 k-points, cell with vacuum) to 64 s (66 atoms, 35 k-points, cell with vacuum) on 16 vCPUs (AMD EPYC), summing to 2.8 min.", "r²SCAN single point with band energies, 3 runs (cell with vacuum): from 65 s (33 atoms, 70 k-points, bands at 24 k-points) to 2.0 min (66 atoms, 35 k-points, bands at 17 k-points) on 16 vCPUs (AMD EPYC), summing to 4.2 min.", "Together these used 5.8 vCPU-hours and 4 s of an H100.", "These runs were for 4 cuts of its faces together."]}}